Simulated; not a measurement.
{"formula": "Na4Np3TcN8", "space_group": "R-3m", "property": "band gap", "method": {"name": "HSE06, without phonons or spin–orbit coupling", "program": "dft", "known_error": "We have no test on such magnets, and in our tests on four magnetic dioxides of actinides HSE06 missed the measured gap by 0.3 eV on average."}, "notes": ["HSE06 with spin–orbit coupling isn't set up here for magnets.", "Spin–orbit coupling, which is left out, splits a partly filled f shell, and may change this gap markedly.", "The remaining notes are on the crystal's structure and ground state.", "A partly filled 5f shell has several states in r²SCAN, and a calculation can end in one that is up to 0.1 eV per atom above the lowest, with another gap and another ranking of the magnetic orders. In our tests, r²SCAN's volumes for metals with moments on uranium, plutonium or americium ran from 6% too small to 15% too large.", "The ground state's moments on neptunium are the spins alone, without the orbital moments that spin–orbit coupling brings. The real moments on neptunium, and their order, may be quite different, and in many such metals they vanish.", "r²SCAN can give a metal moments that are too large, or that the real one lacks, and can choose the wrong order."], "caution": "Some of these results are doubtful; see the notes after them.", "structure": {"cell": {"a": 6.722, "c": 16.837}, "sites": [["Na", "3a", 0, 0, 0], ["Na", "9e", 0.5, 0, 0], ["Np", "9d", 0.5, 0, 0.5], ["Tc", "3b", 0, 0, 0.5], ["N", "6c", 0, 0, 0.2301], ["N", "18h", 0.1636, 0.8364, 0.5625]], "relaxed_in": "r²SCAN", "starting_structure": "a calculated one from the Alexandria database"}, "values": {"band_gap_eV": 0.64, "gap_type": null, "least_direct_gap_eV": null, "band_gap_with_spin_orbit_eV": null}, "ground_state": {"method": "r²SCAN", "program": "dft", "energy_above_hull_meV_per_atom": 76, "band_gap_eV": 0.0, "band_gap_with_spin_orbit_eV": 0.0, "magnetic_order": "antiferromagnetic", "kind_of_order_is_decided_in_this_method": false}, "notes_on_the_results": {"notes": ["Whether the gap is direct is left open, since the calculated cell, of 32 atoms, is nearly 8 copies of a smaller one, whose bands it folds together.", "HSE06's state is the lower of two that were found with the d or f orbitals filled differently, by 18 meV per atom.", "HSE06 can hold up moments and open a false gap in a compound of a 4d or 5d metal that is really a metal, as many ruthenates and molybdates are.", "The structure was relaxed as a metal's, since r²SCAN leaves it no gap.", "The remaining notes are on the crystal's structure and ground state.", "The magnetic order is undecided, since the lowest states are too close to rank with confidence.", "The ground state's Fermi level lies about 0.3 eV above a gap of about 0.4 eV, with 4 electrons between them for every 32 atoms. DFT can miss strong correlation in the 5f bands of neptunium, so the real states at the Fermi level may be quite different."]}, "run_times": {"this_property": ["HSE06 single point with band energies, 3 runs (32 atoms, 32 k-points, spin-polarised): from 16 min to 4.7 h (both of those: bands at 2 k-points) on 32 vCPUs (Intel Xeon), summing to 9.6 h.", "PBEsol+U single point, 6 runs (32 atoms, 16 k-points, spin-polarised): 45 s to 2.3 min each on 4 vCPUs (Intel Xeon), summing to 6.9 min.", "PBEsol+U single point, 4 runs (32 atoms, 16 k-points, spin-polarised): 2.5 to 3.0 min each on 16 vCPUs (Intel Xeon), summing to 11 min.", "PBEsol+U search for the lowest filling of the orbitals (32 atoms, 16 k-points, spin-polarised, light settings): 5.2 min on 16 vCPUs (Intel Xeon).", "Together these used 311 vCPU-hours."]}}